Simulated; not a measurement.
{"formula": "Sr3ZnSb2O9", "space_group": "P-3m1", "property": "Seebeck coefficient against doping and temperature", "of": {"carriers": "holes"}, "method": {"name": "Boltzmann equation at a constant relaxation time, on r²SCAN's bands with spin–orbit coupling", "program": "The DFT code and BoltzTraP2 26.3.1", "known_error": "In our only tests with gaps over 1 eV in r²SCAN, on three oxides and TiCoSb, whose gaps reach 2.2 eV, it fell short of all 14 measured coefficients, typically by a third."}, "notes": ["BoltzTraP2 interpolated the bands from 129 k-points that symmetry leaves distinct, and misses further points near the edges by about 3 meV.", "Each mass is that of one parabolic band with as many holes and the same conductivity or Seebeck coefficient.", "The values without an axis are for grains of all orientations side by side.", "While one sign of carrier conducts, the coefficient depends on how the relaxation time changes with energy, and not on its length. The second set of values has scattering in proportion to the density of states, which in doped crystals missed measurements by more, nearly always falling short, and sometimes had the wrong sign.", "Doping only moves the Fermi level in the static crystal's bands, which is crude at 10²¹ per cm³. Phonon drag and polarons are left out, and whether the crystal can be so doped or so heated isn't calculated.", "The remaining notes are on the crystal's structure and ground state.", "The gap of an oxide of Zn, Cd, In or tetravalent Sn in r²SCAN is often half the real one."], "caution": "Some of these results are doubtful; see the notes after them.", "structure": {"cell": {"a": 5.648, "c": 6.961}, "sites": [["Sr", "1a", 0, 0, 0], ["Sr", "2d", "1/3", "2/3", 0.3504], ["Zn", "1b", 0, 0, 0.5], ["Sb", "2d", "1/3", "2/3", 0.8281], ["O", "3e", 0.5, 0, 0], ["O", "6i", 0.1691, 0.8309, 0.6753]], "relaxed_in": "r²SCAN", "starting_structure": "a calculated one, made by putting other elements into a structure from the Materials Project or the Crystallography Open Database and relaxing it with the learned potential PET-OMat"}, "values": {"net_doping_per_cm3": [1e+18, 1e+19, 1e+20, 1e+21], "seebeck_coefficient_microvolt_per_K": {"300 K": [751, 553, 356, 170], "600 K": [822, 624, 426, 229], "900 K": [855, 659, 460, 262]}, "seebeck_coefficient_with_scattering_by_density_of_states_microvolt_per_K": {"300 K": [649, 452, 266, 123], "600 K": [778, 580, 383, 199], "900 K": [566, 628, 433, 239]}, "seebeck_coefficient_by_axis_microvolt_per_K": {"a": {"300 K": [757, 559, 362, 174], "600 K": [823, 624, 426, 228], "900 K": [852, 655, 457, 258]}, "c": {"300 K": [712, 513, 317, 135], "600 K": [817, 619, 422, 234], "900 K": [876, 683, 485, 293]}}, "conductivity_over_relaxation_time_1e18_per_ohm_m_s": {"300 K": [0.015, 0.15, 1.5, 15], "600 K": [0.013, 0.13, 1.3, 13], "900 K": [0.011, 0.11, 1.1, 11]}, "conductivity_over_relaxation_time_by_axis_1e18_per_ohm_m_s": {"a": {"300 K": [0.019, 0.19, 1.9, 19], "600 K": [0.017, 0.17, 1.7, 17], "900 K": [0.015, 0.15, 1.5, 15]}, "c": {"300 K": [0.0062, 0.062, 0.61, 5.0], "600 K": [0.0044, 0.044, 0.43, 4.0], "900 K": [0.004, 0.04, 0.4, 3.9]}}, "undoped_seebeck_coefficient_microvolt_per_K": {"900 K": -645}, "undoped_seebeck_coefficient_with_scattering_by_density_of_states_microvolt_per_K": {"900 K": -793}, "undoped_seebeck_coefficient_by_axis_microvolt_per_K": {"a": {"900 K": -596}, "c": {"900 K": -763}}, "undoped_conductivity_over_relaxation_time_1e18_per_ohm_m_s": {"900 K": 0.0012}, "undoped_conductivity_over_relaxation_time_by_axis_1e18_per_ohm_m_s": {"a": {"900 K": 0.0013}, "c": {"900 K": 0.0011}}, "undoped_carriers_of_each_sign_per_cm3": {"900 K": 1.1e+16}, "fermi_level_below_the_valence_band_top_eV": {"300 K": [-0.14, -0.08, -0.02, 0.05], "600 K": [-0.36, -0.24, -0.12, 0.01], "900 K": [-0.6, -0.42, -0.24, -0.05]}, "conductivity_mass_in_electron_masses": {"300 K": [1.9, 1.9, 1.9, 1.9], "600 K": [2.2, 2.2, 2.2, 2.2], "900 K": [2.5, 2.5, 2.5, 2.6]}, "seebeck_mass_in_electron_masses": {"300 K": [7.3, 7.3, 7.4, 7.4], "600 K": [6.4, 6.4, 6.4, 6.1], "900 K": [5.6, 5.6, 5.5, 5.4]}, "highest_power_factor_over_relaxation_time_1e10_W_per_m_K2_s": {"300 K": 42, "600 K": 66, "900 K": 76}, "doping_at_that_power_factor_per_cm3": {"300 K": 1e+21, "600 K": 1e+21, "900 K": 1e+21}, "seebeck_coefficient_at_that_power_factor_microvolt_per_K": {"300 K": 170, "600 K": 229, "900 K": 262}, "gap_of_these_bands_eV": 1.52}, "ground_state": {"method": "r²SCAN", "program": "dft", "energy_above_hull_meV_per_atom": 21, "magnetic_order": "none"}, "notes_on_the_results": {"notes": ["The bands have a gap of 1.52 eV, against a gap of 1.53 eV without spin–orbit coupling.", "Within 0.3 eV of their top, the valence bands have maxima at A (one valley), at A (one valley, shared by 2 bands, 0.02 eV lower) and at A (one valley, shared by 2 bands, 0.18 eV lower). Valleys with a barrier of under 15 meV between them count as one.", "At 900 K and light doping, the undoped crystal's own electrons and holes shrink the second set's values, which then hang on the gap.", "The undoped values hang on the gap, and the coefficient above all on the assumption that electrons and holes have the same relaxation time. At 900 K they hold only for a perfect crystal, since a real one's defects can outnumber so few carriers. At 900 K the coefficient can be tens of μV/K off, since the sums count no state over 18 kT from the Fermi level. At 300 and 600 K the gap is too wide for the sums to give them.", "The highest power factor is sought among the dopings of 10¹⁷ to 10²¹ per cm³ that give the coefficient the carriers' own sign, and leave the Fermi level within 0.5 eV of the gap. At 300, 600 and 900 K it is still rising at one of those limits."]}, "run_times": {"this_property": ["r²SCAN+SOC single point with band energies, 3 runs (15 atoms, 4×4×4 k-mesh): from 16 s (bands at 12 k-points) to 29 s (bands at 122 k-points) on 16 vCPUs (Intel Xeon), summing to 62 s.", "BoltzTraP2, band interpolation and Boltzmann transport (15 atoms, 11 bands, 129 irreducible k-points): 5 s on 4 vCPUs (Intel Xeon).", "BoltzTraP2, band interpolation and search for valleys (15 atoms, 11 bands, 129 irreducible k-points): 2 s on 4 vCPUs (Intel Xeon).", "Together these used 17 vCPU-minutes."]}}